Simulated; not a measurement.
{"formula": "Ca4AgAl3", "space_group": "Pmm2", "property": "orbital make-up of the electronic states", "method": {"name": "r²SCAN, with Löwdin's projections of the states", "program": "our DFT code", "known_error": "In our tests on 61 crystals, our DFT code and VASP agreed within 0.05 eV on a centre and 1 point on a share nine times in ten, but another choice of orbitals often changes a share by 10 to 60% of itself, and typically moves a centre by 0.1 eV, or by 0.3 for an early metal's d and 0.7 for a metal's p."}, "notes": ["Our DFT code projects the states on free atoms' orbitals, made orthogonal by Löwdin's method, and our own script averages over energy, so counts and shares are approximate.", "A shell's centre is the mean energy of the middle 80% of its filled states, over all its element's atoms, and its marks are the means around their 10% and 90% points. Its count includes its share of the bonds, so a formally empty shell has one too.", "Energies are from the Fermi level, and states are counted down to −12 eV, or −17 for Al 3p. A shell may have gaps between its marks, so its centre is a mean and needn't be a level. Weight in a distant band can pull a mark far out, and the centre too.", "Densities of states are of both spins, and are converged to about 5%, except beside narrow peaks and in dips. Those at the Fermi level are averaged over about 0.1 eV, so beside a steep edge they take in its tail.", "The rest of the states lies in shells that aren't named, such as most elements' outer s, or in no orbital, as between the atoms. Most metals' empty p shells aren't projected on, so their neighbours' counts and shares take in part of that weight.", "The empty d shell of Ca is projected on for the shares, and not for the counts.", "The d shell of Ca is wide enough to take in part of the neighbours' states, so its weight at the Fermi level can be too high."], "structure": {"cell": {"a": 4.169, "b": 4.523, "c": 11.744}, "sites": [["Ca", "1a", 0, 0, 0], ["Ca", "1b", 0, 0.5, 0.2985], ["Ca", "1c", 0.5, 0, 0.5032], ["Ca", "1d", 0.5, 0.5, 0.7965], ["Ag", "1a", 0, 0, 0.7075], ["Al", "1b", 0, 0.5, 0.5883], ["Al", "1c", 0.5, 0, 0.2139], ["Al", "1d", 0.5, 0.5, 0.0846]], "relaxed_in": "r²SCAN", "starting_structure": "a calculated one from the Alexandria database"}, "values": {"filled_shells": {"Ag 4d": {"electrons_per_atom": 9.8, "centre_eV": -5.19, "lower_mark_eV": -5.6, "upper_mark_eV": -4.8}, "Al 3p": {"electrons_per_atom": 3.0, "centre_eV": -1.62, "lower_mark_eV": -4.4, "upper_mark_eV": -0.3}}, "states_at_the_fermi_level_per_eV_per_atom": 0.6, "mean_states_per_eV_per_atom_in_ranges_from_the_fermi_level": {"−1.5 to 0 eV": 0.58, "−0.3 to 0 eV": 0.6, "0 to 0.3 eV": 0.61, "0 to 1.5 eV": 0.69}, "shares_at_the_fermi_level_percent": {"Al 3p": 41, "Ca 3d": 39, "Ag 4d": 1, "the rest": 19}, "states_at_the_fermi_level_per_eV_per_atom_of_its_element": {"Ca 3d": 0.46, "Ag 4d": 0.049, "Al 3p": 0.66}}, "ground_state": {"method": "r²SCAN", "program": "our DFT code", "energy_above_hull_meV_per_atom": 50, "magnetic_order": "none"}, "notes_on_the_results": {"notes": ["Within 1.5 eV of the Fermi level the density of states, per eV and atom and averaged over about 0.1 eV, is highest (0.84) at +1.30 eV. Within 1.5 eV of the Fermi level it is lowest (0.46) at the lower end of that range."]}, "run_times": {"this_property": ["Our DFT code, r²SCAN single point with density of states, 2 runs (8 atoms, 216 k-points, 1,440-point k-mesh for the density of states): 31 to 36 s each on 16 vCPUs (AMD EPYC).", "Of these, the runs added for the analysis of the shells (methods run: r²SCAN) used 9.6 vCPU-minutes.", "Of these, the runs added for the analysis of the Fermi level (methods run: r²SCAN) used 8.3 vCPU-minutes.", "A calculation may also rest on runs that weren't added for it."]}}